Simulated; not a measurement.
{"formula": "Mg", "space_group": "Im-3m", "property": "surface energy and work function", "of": {"face": "(1 1 0)", "termination": "Mg, with Mg at 2.52 Å beneath it as cut"}, "method": {"name": "r²SCAN on a slab", "program": "dft", "known_error": "In our r²SCAN tests, work functions were 0.2 eV too low on average and up to 0.7 (37 faces of 16 crystals), and five elements' mean surface energies within 21% of measurement; compounds' are untested."}, "notes": ["The surface stress is rough: in our test on one face of a metal, it went from 0.8 to 1.9 N/m with the mesh and the thickness.", "The cut breaks 44.7 Mg–Mg (3.08 to 3.56 Å) bonds per nm², for the two new faces together.", "The slab is bare and stoichiometric. A learned potential (PET-OMat) chose its cut and starting positions, from which r²SCAN relaxed it. A reconstruction may have been missed, and no other thickness was tried.", "The remaining notes are on the crystal's structure and ground state.", "A real form can lie above another if it is made at high pressure or temperature. DFT can also misrank two forms, as r²SCAN puts rutile above anatase, and hcp Co above bcc."], "values": {"surface_energy_J_per_m2": 0.65, "work_function_eV": 3.82, "tensile_surface_stress_averaged_over_directions_N_per_m": 1.2, "outer_atoms_move_out_from_slab_middle_A": {"Mg": 0.05}}, "measured": ["Measured on Mg (P63/mmc): mean surface energy 0.79 J/m².", "Measured on Mg (P63/mmc): work function 3.66 eV.", "Measured on Mg (phase not stated): work function 3.66 eV (relatively uncertain value, photoemission).", "Measured on Mg (P63/mmc): work function 3.67 eV (average value)."], "structure": {"cell": {"a": 3.558}, "sites": [["Mg", "2a", 0, 0, 0]], "relaxed_in": "r²SCAN", "starting_structure": "a calculated one from the Materials Project", "slab": {"atoms": 6, "thickness_A": 15.1, "surface_cell": {"a": 3.08, "b": 3.08, "gamma": 109.5}}}, "ground_state": {"method": "r²SCAN", "program": "dft", "energy_above_hull_meV_per_atom": 29, "magnetic_order": "none"}, "notes_on_the_results": {"notes": ["The remaining notes are on the crystal's structure and ground state.", "The crystal lies 29 meV per atom above another structure of this formula, a measured one (COD 9012001) in space group P6_3/mmc."]}, "run_times": {"this_property": ["The learned potential PET-OMat, first guess at the structure, which DFT may not use (1 atom): 11 s on 4 vCPUs (AMD EPYC).", "The learned potential PET-OMat, screening and relaxations of candidate slabs, 3 runs (at most 112 atoms): from 26 s (1 face) to 71 s (7 faces) on 16 vCPUs (AMD EPYC), summing to 2.3 min.", "r²SCAN relaxation in a fixed cell (6 atoms, 144 k-points, cell with vacuum, 4 steps): 11 s on 4 vCPUs (AMD EPYC).", "r²SCAN relaxation in a fixed cell, 4 runs (cell with vacuum): from 7 s (9 atoms, 121 k-points, 3 steps) to 27 s (22 atoms, 48 k-points, 5 steps) on 16 vCPUs (AMD EPYC), summing to 65 s.", "r²SCAN single point, 7 runs: from 10 s (1 atom, 8,424 k-points) to 25 s (2 atoms, 4,736 k-points) on 4 vCPUs (AMD EPYC), summing to 2.0 min.", "r²SCAN single point, 3 runs (cell with vacuum): from 10 s (11 atoms, 198 k-points) to 25 s (22 atoms, 108 k-points) on 16 vCPUs (AMD EPYC), summing to 54 s.", "Together these used 78 vCPU-minutes.", "These runs were for 5 cuts of its faces together."]}}